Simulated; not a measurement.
{"formula": "RbLiHo2O4", "space_group": "Cmcm", "property": "band gap", "method": {"name": "HSE06, without phonons or spin–orbit coupling", "program": "our DFT code", "known_error": "In our tests on crystals other than halides to which it gave 4 to 6 eV, HSE06 missed 14 measured band gaps by 0.4 eV on average, nearly always too narrow, and 28 edges of absorption by as much, either way."}, "notes": ["HSE06's band edges were sought on its k-mesh, at points where the ground state's bands lie at or near their edges, and where its own levels pointed to a narrower gap. So a place that symmetry doesn't fix is usually taken from those bands, and is only rough.", "Real 4f levels can lie within the gap, and absorb light below it.", "Coordinates of k are in the reciprocal axes of the conventional cell.", "The remaining notes are on the crystal's structure and ground state.", "Ho is calculated as trivalent, with its 4f electrons held in the core, so their moment and levels are left out. Its PAW file is pslibrary's, regenerated with an added f projector that was set by agreement with VASP."], "structure": {"cell": {"a": 3.429, "b": 11.554, "c": 11.546}, "sites": [["Rb", "4c", 0, 0.0997, 0.25], ["Li", "4c", 0, 0.8185, 0.25], ["Ho", "8f", 0, 0.3654, 0.0585], ["O", "4a", 0, 0, 0], ["O", "4c", 0, 0.398, 0.25], ["O", "8f", 0, 0.2504, 0.5993]], "relaxed_in": "r²SCAN", "starting_structure": "a calculated one from the Alexandria database"}, "values": {"band_gap_eV": 5.15, "gap_type": "indirect, but nearly direct", "valence_top_at": "near k = (0, 1, 0.22)", "conduction_bottom_at": "zone-boundary point k = (0, 1, 0)", "least_direct_gap_eV": 5.18, "least_direct_gap_at": "zone-boundary point k = (0, 1, 0)"}, "ground_state": {"method": "r²SCAN", "program": "our DFT code", "energy_above_hull_meV_per_atom": 0, "band_gap_eV": 4.16, "magnetic_order_without_4f_moments": "none"}, "notes_on_the_results": {"notes": ["At their nearest, the two edges' k-points lie 0.12 Å⁻¹ apart."]}, "run_times": {"this_property": ["Our DFT code, HSE06 single point with band energies (16 atoms, 24 k-points, bands at 4 k-points): 90 s on 16 vCPUs (Intel Xeon)."]}}